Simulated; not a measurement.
{"formula": "Cs3TlCa2Cl9", "space_group": "P-3m1", "property": "relaxed structure and formation energy", "method": {"name": "r²SCAN+rVV10", "program": "dft"}, "notes": ["A learned potential took the relaxation's first steps, and DFT finished it. No distortion of lower symmetry was looked for, except any that an order of spins or orbitals brings, so the crystal may be unstable against one.", "The values with spin–orbit coupling rest on a further run, with no atom moved and the spins started along c. All the others leave it out.", "The hull is built from a list of measured and predicted phases of these elements, in the same method. Most of those were relaxed by a learned potential and then loosely by DFT, which in a few left the potential's cell as it was.", "Without spin–orbit coupling, which lowers free atoms of Tl, Pb, Bi and Po, the cohesive energy is too high.", "A label such as Cs1 counts that element's sites, in the structure's order.", "The formation energy is relative to bcc Cs, hcp Tl, fcc Ca and Cl₂ molecules.", "Our list of phases has no other structure of this formula, so none was compared.", "Its gap is called direct or indirect in the zone of the magnetic cell, which is twice as large as the crystal's primitive cell and folds its bands.", "r²SCAN+rVV10 can choose the wrong magnetic order, or give one to a crystal that really has none."], "caution": "Some of these results are doubtful; see the notes after them.", "values": {"formation_energy_eV_per_atom": -2.286, "energy_above_hull_meV_per_atom": 53, "cohesive_energy_eV_per_atom": 3.68, "band_gap_eV": 0.36, "gap_is_direct": false, "least_direct_gap_eV": 0.49, "density_g_per_cm3": 3.49, "volume_Å3_per_atom": 31.79, "magnetic_order": "antiferromagnetic", "kind_of_order_is_decided_in_this_method": true, "net_moment_μB_per_formula_unit": 0.0, "formation_energy_with_spin_orbit_eV_per_atom": -2.277, "band_gap_with_spin_orbit_eV": 0.37, "dimensions_of_bonding": 3, "is_polar": false, "nearest_neighbours_Å": {"Ca–Cl": 2.68, "Tl–Cl": 2.77, "Cs–Cl": 3.81}, "neighbours": {"Cs1": "12 Cl (6 at 3.82 and 6 at 3.83 Å) [CsCl₁₂ cuboctahedron]", "Cs2": "12 Cl (3 at 3.81, 6 at 3.83 and 3 at 3.86 Å) [CsCl₁₂ cuboctahedron]", "Tl": "6 Cl at 2.77 Å [TlCl₆ octahedron]", "Ca": "6 Cl at 2.68 Å [CaCl₆ octahedron]", "Cl1": "2 Ca at 2.68 Å (180° apart) and 4 Cs (2 at 3.83 and 2 at 3.86 Å)", "Cl2": "1 Ca at 2.68 Å, 1 Tl at 2.77 Å and 4 Cs (1 at 3.81, 1 at 3.82 and 2 at 3.83 Å)"}, "lowest_mixture_of_other_formulas": [{"formula": "CsCaCl3", "space_group": "Pm-3m", "share_of_atoms": 0.667, "formation_energy_eV_per_atom": -2.691, "structure_is_from": "the Materials Project"}, {"formula": "Cs2TlCl5", "space_group": "Pnma", "share_of_atoms": 0.267, "formation_energy_eV_per_atom": -1.739, "structure_is_from": "the Materials Project"}, {"formula": "TlCl", "space_group": "Pm-3m", "share_of_atoms": 0.067, "formation_energy_eV_per_atom": -1.214, "structure_is_from": "the Materials Project"}], "energy_above_that_mixture_meV_per_atom": 53}, "structure": {"cell": {"a": 7.659, "c": 9.387}, "sites": [["Cs", "1a", 0, 0, 0], ["Cs", "2d", "1/3", "2/3", 0.3374], ["Tl", "1b", 0, 0, 0.5], ["Ca", "2d", "1/3", "2/3", 0.8394], ["Cl", "3e", 0.5, 0, 0], ["Cl", "6i", 0.1697, 0.8303, 0.671]], "relaxed_in": "r²SCAN+rVV10", "before_relaxation": {"source": "a calculated one from the Alexandria database", "space_group": "P-3m1", "cell": {"a": 7.817, "c": 9.59}, "sites": [["Cs", "1a", 0, 0, 0], ["Cs", "2d", "1/3", "2/3", 0.3397], ["Tl", "1b", 0, 0, 0.5], ["Ca", "2d", "1/3", "2/3", 0.8406], ["Cl", "3e", 0.5, 0, 0], ["Cl", "6i", 0.1711, 0.8289, 0.6702]]}}, "notes_on_the_results": {"notes": ["Through its 6 Cl, Tl shares corners with 6 Ca. Through its 6 Cl, Ca shares corners with 3 Tl and 3 Ca (Ca–Cl–Ca 180°). That count leaves out Cs.", "Spin–orbit coupling changes the gap by at most a third, and on average narrows the direct gaps by under a third of the least one, so the bands are taken not to be inverted by it.", "In r²SCAN+rVV10, a gap as narrow as this crystal's is often half the real one, or less.", "By the formula's charges, its Tl has a partly filled s shell, so in the real crystal those ions may split into two valences, and have no moments. In our tests the lowest forms of BaBiO₃, SrBiO₃ and BiO₂ had two Bi sites and no moments."], "on_the_method": {"known_error": "On compounds with a large volume per atom in our tests, it missed measured formation enthalpies by 0.06 eV per atom and volumes by 1.7% on average. Its competing phases and elements may have used any of our builds. Put on one zero, their energies agreed within 0.13 meV per atom in nine of ten, but about one magnetic run in fifty ended in another state."}}, "run_times": {"relaxation_and_ground_state": ["The learned potential PET-MAD, first guess at the structure, which DFT may not use (15 atoms): 14 s on 4 vCPUs (Intel Xeon).", "r²SCAN+rVV10 single point, 3 runs (15 atoms): from 15 s (36 k-points, light settings) to 24 s (36 k-points, spin-polarised, light settings) on 4 vCPUs (Intel Xeon), summing to 61 s.", "r²SCAN+rVV10 single point, 7 runs (spin-polarised): from 11 s (15 atoms, 4×4×4 k-mesh, light settings) to 52 s (30 atoms, 72 k-points) on 16 vCPUs (Intel Xeon), summing to 2.9 min.", "r²SCAN+rVV10 relaxation (15 atoms, 36 k-points, spin-polarised, 5 steps): 12 s on 16 vCPUs (Intel Xeon).", "r²SCAN+rVV10 single point with band energies, 3 runs (30 atoms, spin-polarised): from 32 s (18 k-points, bands at 11 k-points) to 3.4 min (72 k-points, bands at 73 k-points) on 16 vCPUs (Intel Xeon), summing to 5.5 min.", "r²SCAN+rVV10+SOC single point with band energies, 2 runs (30 atoms, 18 k-points): 2.0 min (with a search for the band edges over many further k-points) and 2.3 min (bands at 11 k-points) on 16 vCPUs (Intel Xeon).", "Together these used 3.5 vCPU-hours."]}}